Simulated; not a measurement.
{"formula": "Co2VSi", "space_group": "Fm-3m", "property": "orbital make-up of the electronic states", "method": {"name": "r²SCAN, with Löwdin's projections of the states", "program": "our DFT code", "known_error": "In our tests on 61 crystals, our DFT code and VASP agreed within 0.05 eV on a centre and 1 point on a share nine times in ten, but another choice of orbitals often changes a share by 10 to 60% of itself, and typically moves a centre by 0.1 eV, or by 0.3 for an early metal's d and 0.7 for a metal's p."}, "notes": ["Our DFT code projects the states on free atoms' orbitals, made orthogonal by Löwdin's method, and our own script averages over energy, so counts and shares are approximate.", "A shell's centre is the mean energy of the middle 80% of its filled states, over all its element's atoms, and its marks are the means around their 10% and 90% points. Its count includes its share of the bonds, so a formally empty shell has one too.", "Energies are from the Fermi level, and states are counted down to −12 eV, or −17 for V 3d and Si 3p. A shell may have gaps between its marks, so its centre is a mean and needn't be a level. Weight in a distant band can pull a mark far out, and the centre too.", "Densities of states are of both spins, and are converged to about 5%, except beside narrow peaks and in dips. Those at the Fermi level are averaged over about 0.1 eV, so beside a steep edge they take in its tail.", "The rest of the states lies in shells that aren't named, such as most elements' outer s, or in no orbital, as between the atoms. Most metals' empty p shells aren't projected on, so their neighbours' counts and shares take in part of that weight.", "The remaining notes are on the crystal's structure and ground state.", "r²SCAN can give a metal moments that are too large, or that the real one lacks, and can choose the wrong order."], "values": {"filled_shells": {"Co 3d": {"electrons_per_atom": 7.9, "centre_eV": -2.91, "lower_mark_eV": -5.0, "upper_mark_eV": -1.5}, "V 3d": {"electrons_per_atom": 4.0, "centre_eV": -2.75, "lower_mark_eV": -5.8, "upper_mark_eV": -0.4}, "Si 3p": {"electrons_per_atom": 3.2, "centre_eV": -5.1, "lower_mark_eV": -7.1, "upper_mark_eV": -2.1}}, "states_at_the_fermi_level_per_eV_per_atom": 0.67, "mean_states_per_eV_per_atom_in_ranges_from_the_fermi_level": {"−1.5 to 0 eV": 0.47, "−0.3 to 0 eV": 0.46, "0 to 0.3 eV": 0.73, "0 to 1.5 eV": 1.1}, "shares_at_the_fermi_level_percent": {"V 3d": 74, "Co 3d": 20, "Si 3p": 3, "the rest": 4}, "states_at_the_fermi_level_per_eV_per_atom_of_its_element": {"Co 3d": 0.27, "V 3d": 1.97, "Si 3p": 0.075}}, "structure": {"cell": {"a": 5.63}, "sites": [["Co", "8c", 0.25, 0.25, 0.25], ["V", "4a", 0, 0, 0], ["Si", "4b", 0.5, 0.5, 0.5]], "relaxed_in": "r²SCAN", "starting_structure": "a calculated one from the Materials Project"}, "ground_state": {"method": "r²SCAN", "program": "our DFT code", "energy_above_hull_meV_per_atom": 0, "magnetic_order": "ferromagnetic"}, "notes_on_the_results": {"notes": ["Within 1.5 eV of the Fermi level the density of states, per eV and atom and averaged over about 0.1 eV, is highest (2.29) at +0.95 eV. Within 1.5 eV of the Fermi level it is lowest (0.23) at −0.50 eV."]}, "run_times": {"this_property": ["Our DFT code, r²SCAN single point with density of states (4 atoms, 11×11×11 k-mesh, 20×20×20 k-mesh for the density of states, spin-polarised): 23 s on 4 vCPUs (Intel Xeon)."]}}